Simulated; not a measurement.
{"material": "amorphous Si₇₆Zr₁₅Al₉ oxide", "family": "silicate glasses and oxynitrides", "design": {"base": "Si", "second": "Al", "second_percent": 9, "third": "Zr", "third_percent": 15, "fourth": null, "fourth_percent": 0, "nitrogen": 0}, "nominal_atomic_percent": {"Al": 3.05, "O": 66.16, "Si": 25.72, "Zr": 5.08}, "method": "The learned potential PET-MAD-S 1.6 cooled 6 melts of about 100 atoms (starting temperature 4000 to 4500 K) at 88 to 99 K/ps, with its pressure corrected to DFT's, to 45% of their starting temperature, and then to 300 K in a few ps. r²SCAN+rVV10 then relaxed each glass's atoms and volume at 0 K. Springs kept the hot anions from pairing. So fast a quench leaves more disorder than a real glass has, and the composition may really crystallise or unmix. VASP then calculated the cells in r²SCAN+rVV10 at one k-point, without spin. A learned potential proposes how the ions follow a strain or a field, and directions in which it slides are pinned. That can leave one cell's modulus a fifth too high. The moduli are Voigt's averages, an upper bound. Neighbours are counted within 1.32 times the cation's usual distance to its three nearest anions, and their means are over the cations. The mean bond length averages each kind of bond's median. The formation energy is from the elements' crystals and molecules, with no correction. The electrons' responses are plain r²SCAN's. The spectrum is of independent electrons on a finer mesh, with the empty bands raised by HSE06's shift. Tauc's line is fitted where α is 30,000 to 200,000 per cm, and no gap is given where it ends well below the cells' lowest transitions. The index is at 633 nm, from ε∞ in a finite field, with that spectrum's dispersion.", "check_against_measurements": {"summary": "Against measurements on dense films and bulk glasses of oxides and oxynitrides, this method's mean error, and its root-mean-square error in a change, were: density 1% low and 5% (45 cases); Young's modulus 18% low and 21% (29 cases); index 1% high and 3% (34 cases); dielectric constant κ 3% low and 37% (76 cases); Tauc gap 13% low and 23% (31 cases, and 1 with no value). Over amorphous materials of all sorts, they were 1% high and 2% for 50 bond lengths, and 1% high and 13% for 53 coordination numbers. No formation energy or thermal conductivity was compared.", "properties": {"density": {"bar": "met", "least_change_taken_as_resolved": "12%"}, "Young's modulus": {"bar": "missed, with an error in a change of 21% (23% among films), against a bar of 11% and 64% for predicting no change", "least_change_taken_as_resolved": "26%"}, "refractive index": {"bar": "missed, with an error in a change of 4.1% among films, against a bar of 3.5% and 19% for predicting no change", "least_change_taken_as_resolved": "7%"}, "dielectric constant κ": {"bar": "missed, with an error in a change of 37% (45% among films), against a bar of 15% and 90% for predicting no change", "least_change_taken_as_resolved": "57%"}, "Tauc gap": {"bar": "missed, with an error in a change of 23%, against a bar of 9% and 39% for predicting no change", "least_change_taken_as_resolved": "26%"}, "mean bond length": {"bar": "missed, with an error in a change of 2.7% among films, against a bar of 2% and 22% for predicting no change", "least_change_taken_as_resolved": "4%"}, "mean coordination number": {"bar": "missed, with an error in a change of 13% (15% among films), against a bar of 10% and 69% for predicting no change", "least_change_taken_as_resolved": "17%"}}}, "density_g_per_cm3": {"mean": 2.658, "standard_error": 0.064, "cells": 6}, "youngs_modulus_gpa": {"mean": 68.245, "standard_error": 5.605, "cells": 6}, "refractive_index": {"mean": 1.562, "standard_error": 0.022, "cells": 4}, "static_dielectric_constant": {"mean": 5.108, "standard_error": 0.269, "cells": 4}, "tauc_gap_ev": {"mean": 6.086, "standard_error": 0.196, "cells": 4}, "mean_coordination": {"mean": 4.193, "standard_error": 0.029, "cells": 6}, "mean_bond_length_angstrom": {"mean": 1.707, "standard_error": 0.004, "cells": 6}, "formation_energy_ev_per_atom": {"mean": -3.05, "standard_error": 0.004, "cells": 6}, "neighbours": {"Al": {"O": {"number": 4.0, "median_distance_angstrom": 1.743}}, "O": {"Al": {"number": 0.182, "median_distance_angstrom": 1.743}, "Si": {"number": 1.562, "median_distance_angstrom": 1.62}, "Zr": {"number": 0.4, "median_distance_angstrom": 2.029}}, "Si": {"O": {"number": 4.006, "median_distance_angstrom": 1.62}}, "Zr": {"O": {"number": 5.267, "median_distance_angstrom": 2.029}}}, "spectrum": {"note": "Near and below the gap it includes the defect states that so fast a quench leaves.", "photon_energy_ev": [5.1, 5.6, 6.1, 6.6, 7.1, 7.6, 8.1, 8.6, 9.1], "epsilon_2": [0.001, 0.005, 0.03, 0.156, 0.467, 0.917, 0.995, 1.036, 1.163]}, "notes_on_the_results": {"remarks": ["HSE06's highest filled and lowest empty levels at Γ, which may be a defect's, lie 4.68, 5.97, 6.00, 6.00 eV apart in the cells. It puts the six levels on each side of the gap 1.24 eV further apart, on average, than r²SCAN does.", "Tauc's line is fitted to the cells' mean r²SCAN spectrum of independent electrons, raised by that much, where α is 30,000 to 200,000 cm⁻¹. α first reaches 10,000 cm⁻¹ at 6.30 eV and 100,000 cm⁻¹ at 7.15 eV.", "The cells' own indices are 1.549, 1.507, 1.584, 1.606, and those cells' mean density is 2.643 g/cm³."]}, "run_times": ["melt and quench on the learned potential PET-MAD-S 1.6, 6 runs (98 to 103 atoms): 6,642 to 7,343 s each on 4 vCPUs (AMD EPYC).", "r²SCAN+rVV10 relaxation in VASP, 6 runs (98 to 103 atoms): 316 to 605 s each on 16 vCPUs (AMD EPYC, Intel Xeon).", "r²SCAN response to a field in VASP, 4 runs (98 to 103 atoms): 1,119 to 1,695 s each on 16 vCPUs (AMD EPYC, Intel Xeon).", "r²SCAN response to a field in VASP (again, by damped steps, as the Born charges had missed their sum rule), 4 runs (98 to 103 atoms): 1,140 to 2,382 s each on 16 vCPUs (AMD EPYC, Intel Xeon).", "r²SCAN+rVV10 force constants in VASP, 4 runs (98 to 103 atoms): 420 to 606 s each on 16 vCPUs (AMD EPYC, Intel Xeon).", "r²SCAN+rVV10 elastic constants in VASP, 6 runs (98 to 103 atoms): 708 to 4,322 s each on 16 vCPUs (AMD EPYC, Intel Xeon).", "HSE06 levels in VASP, 4 runs (98 to 103 atoms): 169 to 243 s each on 16 vCPUs (AMD EPYC).", "r²SCAN optical spectrum in VASP, 4 runs (98 to 103 atoms): 540 to 913 s each on 16 vCPUs (AMD EPYC, Intel Xeon)."]}